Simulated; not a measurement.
{"property": "formation energy and charge levels of a defect in a 2D semiconductor or insulator", "host": "monolayer SnSe₂ (1T)", "formula": "SnSe2", "defect": "an adatom of Mo", "symbol": "Mo_ad", "series": ["Adatoms on monolayer SnSe₂, with what is put in changing", "Monolayers with Mo as an adatom, with the host changing"], "method": "Plane-wave PAW DFT in our DFT code, on a free-standing monolayer that repeats only in its plane, with no symmetry and no vibrations. r²SCAN+rVV10 made 115 rough relaxations in a cell of 36 sites at one k-point, from different sites, remade bonds, random moves and net spins, and from the lowest neutral shapes among 120 relaxations in a learned potential. The search had no starts from the learned potential PET-MAD. In 3,051 other cases its starts gave a neutral form over 0.1 eV (4% of a typical gap) below the other first starts' in 1.0%, and such a form of another defect in 2.4%. That test covered only neutral states. r²SCAN+rVV10 relaxed the lowest few at each charge in the main cell of 108 sites at Γ, and HSE06, which has no dispersion here, relaxed the lowest few of those, and each charge's shape at the next. r²SCAN+rVV10 also tried HSE06's lowest. rev-vdW-DF2 relaxed only r²SCAN+rVV10's lowest, or failing that HSE06's. Each of these three functionals has its own lattice, which is held. Forces were brought under 0.025 eV/Å. The charges from −2 to +2 were tried. The screened hybrid is a single point on HSE06's structure. It is r²SCAN with a share of exact exchange that follows the sheet's calculated screening, from 10% at short range to 100% at long range. Spin–orbit coupling is only in the values that name it, which are single points with any moment along the normal. Each listed charge's lowest state in the main cell was tested by our DFT code's search for lower electronic states. A charged cell is corrected to a lone defect by our own form of the dielectric-slab correction (after Komsa and others, Phys. Rev. X 4, 031044), with r²SCAN+rVV10's static polarisabilities and the far atoms' potentials.", "lab_check_and_known_error": "This kind missed its lab check for levels, sites and ionisation energies, and passed it for the type of doping. The levels were measured by tunnelling in Mo and W dichalcogenides on substrates, while these sheets are free, and are themselves uncertain by 0.1 to 0.35 eV. With spin–orbit shifts added, HSE06's one-electron levels missed 21 measured depths by 0.30 eV on average (14% of the gap, against a mark of 10%), mostly by being shallower, and ordered 87% of clearly different pairs rightly. Its charge transition levels missed 12 by 0.29 eV (15%), the screened hybrid's by 0.27 (14%), and both ordered only 55% rightly. HSE06 had the measured type of doping in 24 of 26 cases, and the site, shape or spin in 10 of 14, some of them measured on thicker crystals, and two hosts' ionisation energies missed by 3% on average. Before doubtful measurements were set aside those were 25 of 29, 10 of 15 and, for three hosts, 6%. No formation energy was checked against a measurement. In r²SCAN+rVV10, and mostly in Mo and W dichalcogenides, a cell about twice as large moved formation energies and levels by 0.02 eV on average (under 1% of the mean energy or gap), though a shallow carrier's can move by 0.2. In that functional VASP repeated 49 formation energies to 0.02 eV on average (0.7% of their mean size), and 99 levels to under 0.01 eV (0.3% of the gap). In 59 cases from across this kind, a search with three times the starts found an HSE06 state that was over 0.1 eV lower (4% of a typical gap) at 10 of 195 charges, by up to 0.85 eV, though at none in a Mo or W dichalcogenide.", "definitions": "A defect counts as named while its guests stay near their sites and no other atom leaves its own by most of a bond. Other defects of the same atoms, such as swaps, weren't searched in full. Charge transition levels are thermodynamic, between the lowest shapes and spins found at each charge, and include the weakly screened energy of charging a sheet in vacuum. Of the band gaps, only the screened hybrid's and G₀W₀'s have that energy too, so a level just beyond another method's edge (a negative depth) can be inside a free sheet's gap. The screened hybrid's depths can be a few tenths of an eV too large, as its gap is mostly wider than G₀W₀'s and lacks spin–orbit coupling. A substrate or a dielectric would narrow the gap, and make donors and acceptors shallower. A carrier spreads over the cell if its mean weight on the outer half of the atoms is over 60% of that on all. A charge that is only such a carrier isn't counted, and a method that doesn't hold a charge has no value for its levels. A defect that is positive at mid-gap acts as a donor, and one that is negative as an acceptor, while a neutral one may still be a deep trap. There two charges are given where a level lies within 0.1 eV, and a neutral defect's spread carrier counts as given up. The screening length is 2π times the in-plane polarisability. One-electron levels are Kohn–Sham eigenvalues above that method's valence band, aligned by the far atoms with no charge correction. They're among the ten bands on either side of the last filled one, less those that spread over the cell. Without spin or spin–orbit coupling each holds two electrons. HSE06's solid reservoirs have r²SCAN+rVV10's cells, which are scaled to its own minimum unless they hold layers, chains or molecules. In a limit that is rich in one of the host's elements, the monolayer sets the other's, and no further compound is considered. A method in which the monolayer is unstable against its elements has no such limits. Heights count from the bent sheet, and nearest atoms are in Å from the defect's middle, with z along the normal. Moments are Hirshfeld's. A small v is a vacancy.", "notes": ["In HSE06 and r²SCAN+rVV10 neutral Mo_ad is metastable, since the same atoms are lower as another defect, which is described at the end. No barrier between them was calculated, and no other neutral value is of that form.", "Mo_ad(0) is counted, in r²SCAN+rVV10 and the runs that start from it, with a net spin of 2 μB.", "Mo_ad(0) has another spin within 0.05 eV in HSE06, so its spin is undecided.", "At the charge -1, HSE06 didn't hold a further electron at the defect.", "At the charge -2, HSE06 didn't hold a further electron at the defect.", "The charge +3 wasn't tried, and may be stable too."], "host_values": {"lattice_constants_Å": {"HSE06": [3.823], "r²SCAN+rVV10": [3.815], "rev-vdW-DF2": [3.848]}, "bonds_in_HSE06_Å": {"Sn–Se": [2.7]}, "band_gap_eV": {"HSE06": 1.52, "screened hybrid": 2.36, "r²SCAN+rVV10": 1.1, "rev-vdW-DF2": 0.71, "r²SCAN+rVV10 with spin–orbit coupling": 1.08, "G₀W₀ from r²SCAN, on HSE06's structure": 2.19}, "valence_band_from_the_vacuum_eV": {"HSE06": -6.58, "screened hybrid": -7.05, "r²SCAN+rVV10": -6.34, "rev-vdW-DF2": -6.17, "r²SCAN+rVV10 with spin–orbit coupling": -6.29}, "static_screening_length_in_r²SCAN+rVV10_Å": 57.8, "carriers_trapped_by_the_perfect_sheet": {"about": "In the same cells and methods, the sheet with no defect was searched for a pair of holes or of electrons that traps itself, from joined atoms and broken bonds, and in HSE06 for a single carrier, from a few distortions. A positive depth means that they are lower trapped than in the band, and a negative one that the state is metastable. No barrier to trapping was calculated, and none of this was checked against a measurement.", "states": [{"carriers": "two holes", "structure_in_HSE06": "Of the host's atoms, these have drawn together: Se–Se from 3.82 to 2.39 Å. Of the host's atoms, these have drawn apart: Se–Sn from 2.70 to 3.85 Å (×2). The sheet bends by 0.2 Å across the cell.", "transition": "(+2/0)", "above_the_valence_band_eV": {"HSE06": -0.08, "screened hybrid": 0.24, "r²SCAN+rVV10": -0.44}}]}, "formation_energy_eV_per_formula_unit": {"HSE06": -1.22, "r²SCAN+rVV10": -1.11, "rev-vdW-DF2": -0.81}}, "formation_energy_when_neutral_eV": {"caution": "Some of these results are doubtful; see the notes after them.", "from bcc Mo": {"HSE06": 1.58, "r²SCAN+rVV10": 1.62, "rev-vdW-DF2": 1.2}, "notes_on_the_results": {"caution": ["The defect overlaps its images, so this value depends on the cell's size. In r²SCAN+rVV10 it moves by +0.39 eV from Γ to the zone's boundary. At the charge 0 the adatom has sunk in and pushed the atom under it towards the other face, nearly as a split interstitial, so this isn't a plain adatom's value. At the charge 0, r²SCAN+rVV10 has another shape or spin than HSE06, and rev-vdW-DF2 starts from that. At the charge 0 the same atoms were 0.3 eV lower as another defect, in HSE06, which isn't counted."]}}, "energy_released_as_the_free_neutral_atom_joins_the_sheet_eV": {"HSE06": 3.69, "r²SCAN+rVV10": 4.37, "rev-vdW-DF2": 5.56}, "charge_with_the_Fermi_level_at_mid_gap": {"HSE06": "+1", "screened hybrid": "+1", "r²SCAN+rVV10": "+1", "rev-vdW-DF2": "+1 or 0"}, "charges_stable_within_the_gap": {"HSE06": [2, 1, 0], "screened hybrid": [2, 1, 0]}, "charge_transition_levels": [{"transition": "(+2/+1)", "caution": "Some of these results are doubtful; see the notes after them.", "from_the_vacuum_eV": {"HSE06": -6.17, "screened hybrid": -6.24, "r²SCAN+rVV10": -6.25, "rev-vdW-DF2": -6.33, "r²SCAN+rVV10 with spin–orbit coupling": -6.23}, "above_the_valence_band_eV": {"HSE06": 0.41, "screened hybrid": 0.8, "r²SCAN+rVV10": 0.09, "rev-vdW-DF2": -0.16, "r²SCAN+rVV10 with spin–orbit coupling": 0.06}, "below_the_conduction_band_eV": {"HSE06": 1.11, "screened hybrid": 1.56, "r²SCAN+rVV10": 1.01, "rev-vdW-DF2": 0.87, "r²SCAN+rVV10 with spin–orbit coupling": 1.01}, "notes_on_the_results": {"caution": ["At the charges +2 and +1 the adatom has sunk in and pushed the atom under it towards the other face, nearly as a split interstitial, so this isn't a plain adatom's value. In rev-vdW-DF2 a carrier spreads over the cell, unlike in HSE06."]}}, {"transition": "(+1/0)", "caution": "Some of these results are doubtful; see the notes after them.", "from_the_vacuum_eV": {"HSE06": -5.53, "screened hybrid": -5.57, "r²SCAN+rVV10": -5.66, "rev-vdW-DF2": -5.89, "r²SCAN+rVV10 with spin–orbit coupling": -5.65}, "above_the_valence_band_eV": {"HSE06": 1.05, "screened hybrid": 1.48, "r²SCAN+rVV10": 0.68, "rev-vdW-DF2": 0.28, "r²SCAN+rVV10 with spin–orbit coupling": 0.65}, "below_the_conduction_band_eV": {"HSE06": 0.48, "screened hybrid": 0.89, "r²SCAN+rVV10": 0.43, "rev-vdW-DF2": 0.43, "r²SCAN+rVV10 with spin–orbit coupling": 0.43}, "notes_on_the_results": {"caution": ["The defect overlaps its images, so this value depends on the cell's size. In r²SCAN+rVV10 it moves by +0.23 eV from Γ to the zone's boundary. At the charges +1 and 0 the adatom has sunk in and pushed the atom under it towards the other face, nearly as a split interstitial, so this isn't a plain adatom's value. In rev-vdW-DF2 a carrier spreads over the cell, unlike in HSE06. At the charge 0, r²SCAN+rVV10 has another shape or spin than HSE06, and rev-vdW-DF2 starts from that. At the charge 0 the same atoms were 0.3 eV lower as another defect, in HSE06, which isn't counted."]}}], "agreement_of_the_methods": "HSE06, r²SCAN+rVV10 and rev-vdW-DF2 agree on the sign of the formation energy from the elements, and span 0.42 eV, or 26% of the largest. HSE06, screened hybrid, r²SCAN+rVV10 and rev-vdW-DF2 agree on its charge at mid-gap, though a level lies close to there. From the vacuum, the 4 functionals' (+2/+1) levels span 0.16 eV, or 11% of HSE06's gap. From the vacuum, the 4 functionals' (+1/0) levels span 0.36 eV, or 24% of HSE06's gap.", "states": [{"charge": 2, "method": "HSE06", "net_spin_μB": 2, "structure": "One Mo lies 0.47 Å beyond the sheet's outer plane of atoms, in line with a site of Sn along the normal, with 3 Se at 2.40 Å and 1 Sn at 2.63 Å. Of the host's atoms, these have drawn apart: Se–Sn from 2.70 to 3.42 Å (×3).", "largest_moments_μB": ["Mo 1.66"], "Bader_charges_e": ["Mo +0.99"], "one_electron_levels_in_the_gap_eV": {"HSE06": ["0.07 (×2): up, filled, 63% on Se, 30% on Mo, 7% on Sn", "1.35 (×2): up, empty, 64% on Se, 29% on Sn, 7% on Mo"], "r²SCAN+rVV10 with spin–orbit coupling": ["0.13 (×2): filled", "0.90 (×2): empty"]}, "charge_correction_eV": 2.27, "nearest_atoms": ["Mo 0.00 0.00 1.99", "Se 2.07 -1.20 1.80", "Se -2.07 -1.20 1.80", "Se 0.00 2.40 1.80", "Sn 0.00 0.00 -0.64"]}, {"charge": 1, "method": "HSE06", "net_spin_μB": 3, "structure": "One Mo lies 0.42 Å beyond the sheet's outer plane of atoms, in line with a site of Sn along the normal, with 3 Se at 2.41 and 2.44 (×2) Å and 1 Sn at 2.64 Å. Of the host's atoms, these have drawn apart: Se–Sn from 2.70 to 3.38 Å, Se–Sn from 2.70 to 3.49 Å and Se–Sn from 2.70 to 3.50 Å.", "largest_moments_μB": ["Mo 2.04", "Se 0.08", "Sn 0.06", "Sn 0.06", "Se 0.05", "Se 0.05", "Se 0.05"], "Bader_charges_e": ["Mo +0.95"], "one_electron_levels_in_the_gap_eV": {"HSE06": ["0.03: up, filled, 66% on Se, 27% on Mo, 7% on Sn", "0.10: up, filled, 61% on Se, 32% on Mo, 7% on Sn", "0.95: up, filled, 59% on Se, 21% on Sn, 20% on Mo"], "r²SCAN+rVV10 with spin–orbit coupling": ["0.11: filled", "0.16: filled", "0.79: filled"]}, "charge_correction_eV": 0.6, "nearest_atoms": ["Mo 0.00 0.00 1.94", "Se 2.08 -1.21 1.75", "Se -2.01 -1.37 1.78", "Se 0.17 2.43 1.78", "Sn 0.07 -0.04 -0.70"]}, {"charge": 0, "method": "HSE06", "net_spin_μB": 4, "structure": "One Mo lies 0.41 Å beyond the sheet's outer plane of atoms, in line with a site of Sn along the normal, with 3 Se at 2.43 Å and 1 Sn at 2.64 Å. Of the host's atoms, these have drawn apart: Se–Sn from 2.70 to 3.47 Å (×3).", "largest_moments_μB": ["Mo 2.14", "Se 0.09", "Se 0.09", "Se 0.09", "Se 0.08", "Se 0.08", "Se 0.08"], "Bader_charges_e": ["Mo +0.92"], "one_electron_levels_in_the_gap_eV": {"HSE06": ["0.09 (×2): up, filled, 61% on Se, 32% on Mo, 7% on Sn", "1.13 (×2): up, filled, 61% on Se, 25% on Sn, 14% on Mo"], "r²SCAN+rVV10 with spin–orbit coupling": ["0.13: filled", "0.20: filled", "0.79: filled", "0.86: filled"]}, "nearest_atoms": ["Mo 0.00 0.00 1.92", "Se 2.10 -1.21 1.77", "Se 0.00 2.42 1.77", "Se -2.10 -1.21 1.77", "Sn 0.00 0.00 -0.71"], "next_states_found": [{"higher_by_eV": {"HSE06": 0.03}, "net_spin_μB": 2, "structure": "One Mo lies 0.40 Å beyond the sheet's outer plane of atoms, in line with a site of Sn along the normal, with 3 Se at 2.39 and 2.42 (×2) Å and 1 Sn at 2.63 Å. Of the host's atoms, these have drawn apart: Se–Sn from 2.70 to 3.41 Å and Se–Sn from 2.70 to 3.51 Å (×2)."}, {"higher_by_eV": {"HSE06": 0.48}, "net_spin_μB": 0, "structure": "One Mo lies 0.15 Å beyond the sheet's outer plane of atoms, in line with a site of Sn along the normal, with 3 Se at 2.35 Å and 1 Sn at 2.60 Å. Of the host's atoms, these have drawn apart: Se–Sn from 2.70 to 3.66 Å (×3)."}]}], "lowest_neutral_shapes_of_the_search": [{"method": "r²SCAN+rVV10, roughly, in the small cell", "above_the_lowest_eV": 0.0, "net_spin_μB": 2, "structure": "One Mo lies 0.37 Å beyond the sheet's outer plane of atoms, in line with a site of Sn along the normal, with 3 Se at 2.41 Å and 1 Sn at 2.64 Å. Of the host's atoms, these have drawn apart: Se–Sn from 2.71 to 3.42 Å and Se–Sn from 2.71 to 3.56 Å (×2)."}, {"method": "r²SCAN+rVV10, roughly, in the small cell", "above_the_lowest_eV": 0.49, "net_spin_μB": 2, "structure": "One Se lies 0.30 Å outwards and 1.11 Å sideways from a site of Se, with 2 Sn at 2.67 Å and 1 Mo at 2.77 Å. From it, that site's other neighbours are 1 Sn at 4.01 Å. One Mo lies 0.35 Å beyond the sheet's outer plane of atoms, in a hollow, with 4 Se at 2.45 (×2), 2.60 and 2.77 Å and 1 Sn at 2.65 Å. Of the host's atoms, these have drawn apart: Se–Sn from 2.71 to 3.28 Å and Se–Sn from 2.71 to 3.61 Å (×2)."}, {"method": "r²SCAN+rVV10, roughly, in the small cell", "above_the_lowest_eV": 0.65, "net_spin_μB": 2, "structure": "One Se lies 1.25 Å sideways from a site of Se, with 2 Sn at 2.61 and 2.73 Å and 1 Mo at 2.82 Å. From it, that site's other neighbours are 1 Sn at 3.51 Å. One Mo lies 0.31 Å beyond the sheet's outer plane of atoms, in a hollow, with 4 Se at 2.38, 2.46, 2.51 and 2.82 Å and 1 Sn at 2.65 Å. Of the host's atoms, these have drawn apart: Se–Sn from 2.71 to 3.45 Å, Se–Sn from 2.71 to 3.51 Å, Se–Sn from 2.71 to 3.67 Å and Se–Sn from 2.71 to 3.86 Å. The sheet bends by 0.2 Å across the cell."}, {"method": "r²SCAN+rVV10, roughly, in the small cell", "above_the_lowest_eV": 0.94, "net_spin_μB": 0, "structure": "One Se lies 0.18 Å inwards and 1.32 Å sideways from a site of Se, with 2 Sn at 2.63 and 2.66 Å and 1 Mo at 2.71 Å. From it, that site's other neighbours are 1 Sn at 3.60 Å. One Mo lies 0.12 Å beyond the sheet's outer plane of atoms, in a hollow, with 4 Se at 2.30, 2.37, 2.50 and 2.71 Å and 1 Sn at 2.65 Å. Of the host's atoms, these have drawn apart: Se–Sn from 2.71 to 3.22 Å, Se–Sn from 2.71 to 3.57 Å, Se–Sn from 2.71 to 3.62 Å, Se–Sn from 2.71 to 3.93 Å and Se–Sn from 2.71 to 4.05 Å, among others. The sheet bends by 0.2 Å across the cell."}], "the_same_neutral_atoms_as_another_defect": {"lower_by_eV": {"HSE06": 0.28, "r²SCAN+rVV10": 0.12}, "method": "HSE06", "net_spin_μB": 2, "structure": "One Mo lies 0.40 Å from the sheet's middle plane, in line with a site of Se on the sheet's far side along the normal, with 4 Se at 2.36, 2.54 and 2.58 (×2) Å and 3 Sn at 2.67 (×2) and 2.77 Å. Of the host's atoms, these have drawn apart: Se–Sn from 2.70 to 3.19 Å, Se–Sn from 2.70 to 3.20 Å, Se–Sn from 2.70 to 3.22 Å, Se–Sn from 2.70 to 3.25 Å and Se–Sn from 2.70 to 3.29 Å, among others. The sheet bends by 0.2 Å across the cell."}, "run_times": ["r²SCAN+rVV10 single point in our DFT code (36 atoms): 18 s on 4 vCPUs (AMD EPYC).", "r²SCAN+rVV10 rough relaxations of the search, up to eight in turn, in our DFT code, 21 runs (37 atoms): 53 to 2,832 s each on 4 vCPUs (AMD EPYC 9755).", "relaxations with a learned potential, and not DFT (37 atoms): 13 s on one shared H100.", "r²SCAN+rVV10 single point in our DFT code, 5 runs (108 to 109 atoms): 45 to 282 s each on 16 vCPUs (AMD EPYC, AMD EPYC 9755, Intel Xeon Platinum 8488C).", "r²SCAN+rVV10 relaxation in our DFT code, 14 runs (109 atoms): 175 to 524 s each on 16 vCPUs (AMD EPYC 9755, Intel Xeon 6975P-C).", "HSE06 single point in our DFT code (108 atoms): 14 s on one H200.", "HSE06 relaxation in our DFT code, 11 runs (109 atoms): 14 to 35 s each on one H100.", "r²SCAN+rVV10 search for a lower electronic state in our DFT code, 5 runs (109 atoms): 423 to 1,381 s each on 16 vCPUs (AMD EPYC 9755).", "HSE06 search for a lower electronic state in our DFT code, 4 runs (109 atoms): 39 to 48 s each on one H100.", "screened hybrid single point in our DFT code (108 atoms): 36 s on one H200.", "screened hybrid single point with a search for a lower electronic state in our DFT code, 3 runs (109 atoms): 118 to 129 s each on one H100.", "rev-vdW-DF2 single point in our DFT code (108 atoms): 47 s on 16 vCPUs (AMD EPYC).", "rev-vdW-DF2 relaxation with a search for a lower electronic state in our DFT code, 3 runs (109 atoms): 476 to 514 s each on 16 vCPUs (AMD EPYC 9755).", "r²SCAN+rVV10 spin–orbit single point in our DFT code (108 atoms): 14 s on one H200.", "r²SCAN+rVV10 spin–orbit single point with a search for a lower electronic state in our DFT code, 3 runs (109 atoms): 38 to 46 s each on one H100."]}